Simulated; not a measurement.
{"material": "amorphous Y₈₇Ta₁₃ oxide", "family": "amorphous high-κ oxides", "design": {"base": "Y", "second": "Ta", "second_percent": 13, "third": null, "third_percent": 0, "fourth": null, "fourth_percent": 0, "nitrogen": 0}, "nominal_atomic_percent": {"O": 61.98, "Ta": 4.94, "Y": 33.08}, "method": "One cell of this glass, which learned potentials quenched from the melt and DFT then relaxed. One cell's values scatter about the glass's. Springs kept the hot anions from pairing. So fast a quench leaves more disorder than a real glass has, and the composition may really crystallise or unmix. VASP then calculated the cells in r²SCAN+rVV10 at one k-point, without spin. A cell counts as relaxed if no force is over 0.15 eV/Å. A learned potential proposes how the ions follow a strain or a field, and directions in which it slides are pinned. That can leave one cell's modulus a fifth too high. The moduli are Voigt's averages, an upper bound. Neighbours are counted within 1.32 times the cation's usual distance to its three nearest anions, and their means are over the cations. The mean bond length averages each kind of bond's median. The formation energy is from the elements' crystals and molecules, whose runs had their own cutoff and k-meshes, with no correction. The electrons' responses are plain r²SCAN's. The spectrum is of independent electrons on a finer mesh, with the empty bands raised by HSE06's shift. Tauc's line is fitted where α is 30,000 to 200,000 per cm, and no gap is given where it ends well below the cells' lowest transitions. The index is at 633 nm, from ε∞ in a finite field, with that spectrum's dispersion.", "check_against_measurements": {"summary": "Against measurements on dense films and bulk glasses of oxides and oxynitrides, this method's mean error, and its root-mean-square error in a change, were: density 1% low and 5% (45 cases); Young's modulus 18% low and 21% (29 cases); index 1% high and 3% (34 cases); dielectric constant κ 3% low and 37% (76 cases); Tauc gap 13% low and 23% (31 cases, and 1 with no value). Over amorphous materials of all sorts, they were 1% high and 2% for 50 bond lengths, and 1% high and 13% for 53 coordination numbers. No formation energy or thermal conductivity was compared.", "properties": {"density": {"bar": "met", "least_change_taken_as_resolved": "12%"}, "Young's modulus": {"bar": "missed, with an error in a change of 21% (23% among films), against a bar of 11% and 64% for predicting no change", "least_change_taken_as_resolved": "26%"}, "refractive index": {"bar": "missed, with an error in a change of 4.1% among films, against a bar of 3.5% and 19% for predicting no change", "least_change_taken_as_resolved": "7%"}, "dielectric constant κ": {"bar": "missed, with an error in a change of 37% (45% among films), against a bar of 15% and 90% for predicting no change", "least_change_taken_as_resolved": "57%"}, "Tauc gap": {"bar": "missed, with an error in a change of 23%, against a bar of 9% and 39% for predicting no change", "least_change_taken_as_resolved": "26%"}, "mean bond length": {"bar": "missed, with an error in a change of 2.7% among films, against a bar of 2% and 22% for predicting no change", "least_change_taken_as_resolved": "4%"}, "mean coordination number": {"bar": "missed, with an error in a change of 13% (15% among films), against a bar of 10% and 69% for predicting no change", "least_change_taken_as_resolved": "17%"}}}, "atoms_in_the_cell": {"O": 62, "Ta": 5, "Y": 33}, "density_g_per_cm3": 5.666, "youngs_modulus_gpa": 101.515, "mean_coordination": 6.211, "mean_bond_length_angstrom": 2.255, "formation_energy_ev_per_atom": -3.719, "bulk_modulus_gpa": 88.387, "shear_modulus_gpa": 38.788, "failures": [], "structure_from_the_learned_potential": {"cubic_cell_side_angstrom": 11.248, "positions_angstrom": {"O": [[5.091, 6.118, 3.262], [6.625, 3.412, 4.69], [9.819, 9.252, 7.436], [8.505, 10.226, 10.973], [0.314, 9.907, 9.644], [2.216, 11.086, 11.117], [4.289, 8.245, 6.333], [8.815, 9.355, 3.215], [1.965, 10.254, 7.118], [3.933, 5.429, 8.923], [9.786, 1.788, 10.852], [6.699, 11.239, 4.251], [5.468, 3.008, 10.004], [6.457, 3.592, 7.403], [7.291, 0.325, 7.196], [10.258, 0.961, 8.267], [5.412, 1.504, 6.028], [9.55, 0.258, 5.252], [2.197, 6.97, 4.257], [0.967, 1.393, 5.764], [8.964, 2.944, 7.234], [6.81, 6.15, 7.194], [3.989, 3.677, 2.264], [9.867, 7.38, 9.679], [0.264, 9.664, 4.695], [10.512, 7.089, 1.072], [10.471, 7.051, 3.842], [3.684, 2.884, 4.774], [6.895, 9.365, 8.698], [5.436, 8.897, 3.798], [1.15, 4.285, 3.472], [10.096, 4.0, 5.038], [0.752, 1.024, 2.226], [7.663, 6.051, 4.25], [7.364, 8.66, 5.836], [1.164, 5.824, 9.808], [7.016, 6.937, 9.955], [0.064, 3.85, 0.962], [7.657, 1.478, 9.603], [4.457, 11.115, 8.124], [6.239, 2.629, 1.413], [9.686, 6.526, 6.604], [6.915, 8.114, 1.748], [3.334, 0.925, 2.153], [2.608, 6.639, 1.503], [1.459, 4.594, 6.89], [1.216, 7.474, 6.548], [4.412, 5.306, 5.788], [4.386, 8.457, 11.199], [2.559, 7.988, 8.949], [8.577, 4.811, 1.956], [3.79, 10.941, 5.014], [11.034, 3.402, 9.118], [9.077, 1.568, 2.571], [3.899, 2.943, 7.559], [5.164, 5.243, 0.263], [2.894, 3.226, 11.087], [8.501, 4.353, 9.779], [0.274, 9.768, 1.646], [2.69, 9.348, 2.647], [6.469, 10.812, 1.559], [1.843, 1.586, 8.58]], "Ta": [[9.18, 2.718, 9.192], [5.011, 3.482, 6.099], [2.022, 10.89, 1.697], [4.736, 3.465, 0.428], [6.931, 9.751, 3.008]], "Y": [[8.118, 7.594, 8.132], [5.91, 7.067, 5.229], [7.913, 1.174, 0.705], [2.456, 9.111, 5.197], [0.943, 7.676, 2.512], [8.261, 4.859, 6.088], [0.418, 0.974, 10.013], [11.19, 10.92, 6.637], [1.859, 2.972, 1.822], [9.51, 8.478, 5.335], [11.195, 2.94, 6.734], [2.958, 1.068, 6.595], [4.39, 7.834, 2.088], [7.847, 1.494, 5.523], [0.333, 5.821, 5.304], [8.768, 6.913, 2.462], [10.525, 5.34, 10.764], [5.79, 1.588, 8.372], [0.313, 7.895, 8.422], [4.777, 1.204, 3.758], [6.556, 4.534, 2.809], [3.201, 5.062, 3.809], [2.841, 10.078, 9.144], [10.373, 11.109, 3.304], [6.511, 8.803, 10.811], [3.122, 6.634, 10.602], [3.12, 6.584, 7.211], [8.567, 10.759, 8.725], [6.19, 5.097, 9.211], [10.145, 3.551, 2.784], [5.711, 10.149, 6.393], [10.271, 8.995, 11.184], [2.218, 3.816, 8.935]]}}, "structure_relaxed_by_dft": {"cubic_cell_side_angstrom": 11.229, "positions_angstrom": {"O": [[5.074, 6.109, 3.263], [6.619, 3.433, 4.694], [9.803, 9.231, 7.426], [8.482, 10.212, 10.961], [0.301, 9.895, 9.627], [2.225, 11.076, 11.082], [4.292, 8.235, 6.332], [8.799, 9.342, 3.201], [1.978, 10.227, 7.109], [3.929, 5.413, 8.912], [9.784, 1.768, 10.841], [6.701, 0.002, 4.222], [5.465, 2.987, 10.002], [6.449, 3.593, 7.407], [7.297, 0.331, 7.18], [10.249, 0.97, 8.248], [5.422, 1.5, 6.011], [9.539, 0.231, 5.259], [2.197, 6.958, 4.26], [0.965, 1.37, 5.719], [8.945, 2.93, 7.223], [6.789, 6.142, 7.182], [3.973, 3.676, 2.267], [9.826, 7.371, 9.668], [0.274, 9.633, 4.681], [10.497, 7.074, 1.071], [10.448, 7.035, 3.832], [3.679, 2.878, 4.771], [6.877, 9.366, 8.682], [5.426, 8.883, 3.792], [1.128, 4.29, 3.472], [10.064, 3.973, 5.027], [0.761, 1.021, 2.22], [7.658, 6.054, 4.24], [7.353, 8.648, 5.836], [1.156, 5.823, 9.77], [6.978, 6.942, 9.939], [0.062, 3.847, 0.956], [7.654, 1.47, 9.596], [4.451, 11.105, 8.105], [6.219, 2.609, 1.444], [9.667, 6.51, 6.599], [6.892, 8.094, 1.738], [3.343, 0.932, 2.128], [2.597, 6.633, 1.498], [1.458, 4.571, 6.868], [1.213, 7.46, 6.538], [4.407, 5.3, 5.789], [4.352, 8.469, 11.169], [2.548, 7.965, 8.937], [8.554, 4.803, 1.933], [3.797, 10.925, 4.996], [11.013, 3.408, 9.114], [9.056, 1.563, 2.585], [3.904, 2.927, 7.56], [5.167, 5.234, 0.285], [2.881, 3.221, 11.07], [8.474, 4.346, 9.763], [0.282, 9.757, 1.627], [2.696, 9.334, 2.648], [6.429, 10.787, 1.527], [1.799, 1.598, 8.523]], "Ta": [[9.171, 2.71, 9.175], [5.011, 3.477, 6.096], [2.031, 10.871, 1.687], [4.724, 3.448, 0.439], [6.912, 9.734, 2.982]], "Y": [[8.096, 7.586, 8.118], [5.899, 7.053, 5.224], [7.901, 1.169, 0.707], [2.464, 9.099, 5.184], [0.938, 7.669, 2.516], [8.241, 4.844, 6.082], [0.427, 0.968, 10.008], [11.185, 10.885, 6.641], [1.851, 2.972, 1.826], [9.492, 8.463, 5.326], [11.176, 2.91, 6.717], [2.957, 1.071, 6.575], [4.385, 7.819, 2.078], [7.847, 1.493, 5.492], [0.321, 5.808, 5.299], [8.749, 6.906, 2.451], [10.496, 5.329, 10.74], [5.797, 1.584, 8.358], [0.313, 7.863, 8.42], [4.779, 1.211, 3.733], [6.536, 4.537, 2.791], [3.189, 5.047, 3.825], [2.864, 10.048, 9.138], [10.369, 11.09, 3.31], [6.484, 8.814, 10.786], [3.113, 6.614, 10.586], [3.117, 6.582, 7.206], [8.563, 10.741, 8.71], [6.184, 5.083, 9.21], [10.123, 3.552, 2.777], [5.705, 10.144, 6.376], [10.24, 8.978, 11.173], [2.211, 3.807, 8.913]]}}, "run_times": ["melt and quench on the learned potential PET-MAD-S 1.6 (with VASP's single points, to correct its pressure), 6 runs (100 atoms): 6,618 to 16,768 s each on 4 vCPUs (AMD EPYC).", "r²SCAN+rVV10 relaxation in VASP, 6 runs (100 atoms): 315 to 914 s each on 16 vCPUs (AMD EPYC, Intel Xeon).", "r²SCAN response to a field in VASP, 4 runs (100 atoms): 2,042 to 2,725 s each on 16 vCPUs (AMD EPYC, Intel Xeon).", "r²SCAN+rVV10 force constants in VASP, 4 runs (100 atoms): 308 to 1,225 s each on 16 vCPUs (AMD EPYC, Intel Xeon).", "r²SCAN+rVV10 elastic constants in VASP, 6 runs (100 atoms): 668 to 1,486 s each on 16 vCPUs (AMD EPYC, Intel Xeon).", "HSE06 levels in VASP, 4 runs (100 atoms): 251 to 461 s each on 16 vCPUs (AMD EPYC).", "r²SCAN optical spectrum in VASP, 4 runs (100 atoms): 594 to 2,013 s each on 16 vCPUs (AMD EPYC, Intel Xeon)."]}